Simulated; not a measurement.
{"material": "amorphous Ga₄₃In₂₆Zn₁₈Sn₁₃ oxide", "family": "amorphous oxide semiconductors", "design": {"base": "Ga", "second": "In", "second_percent": 26, "third": "Sn", "third_percent": 13, "fourth": "Zn", "fourth_percent": 18}, "nominal_atomic_percent": {"Ga": 17.37, "In": 10.51, "O": 59.6, "Sn": 5.25, "Zn": 7.27}, "method": "One cell of this glass, which learned potentials quenched from the melt and DFT then relaxed. One cell's values scatter about the glass's. Springs kept the hot anions from pairing. So fast a quench leaves more disorder than a real glass has, and the composition may really crystallise or unmix. VASP then calculated the cells in r²SCAN+rVV10 at one k-point, without spin. A cell counts as relaxed if no force is over 0.15 eV/Å. A learned potential proposes how the ions follow a strain or a field, and directions in which it slides are pinned. That can leave one cell's modulus a fifth too high. The moduli are Voigt's averages, an upper bound. Neighbours are counted within 1.32 times the cation's usual distance to its three nearest anions, and their means are over the cations. The mean bond length averages each kind of bond's median. The formation energy is from the elements' crystals and molecules, whose runs had their own cutoff and k-meshes, with no correction. The electrons' responses are plain r²SCAN's. The spectrum is of independent electrons on a finer mesh, with the empty bands raised by HSE06's shift. Tauc's line is fitted where α is 30,000 to 200,000 per cm, and no gap is given where it ends well below the cells' lowest transitions. The index is at 633 nm, from ε∞ in a finite field, with that spectrum's dispersion.", "check_against_measurements": {"summary": "Against measurements on dense films and bulk glasses of oxides and oxynitrides, this method's mean error, and its root-mean-square error in a change, were: density 1% low and 5% (45 cases); Young's modulus 18% low and 21% (29 cases); index 1% high and 3% (34 cases); dielectric constant κ 3% low and 37% (76 cases); Tauc gap 13% low and 23% (31 cases, and 1 with no value). Over amorphous materials of all sorts, they were 1% high and 2% for 50 bond lengths, and 1% high and 13% for 53 coordination numbers. No formation energy or thermal conductivity was compared.", "properties": {"density": {"bar": "met", "least_change_taken_as_resolved": "12%"}, "Young's modulus": {"bar": "missed, with an error in a change of 21% (23% among films), against a bar of 11% and 64% for predicting no change", "least_change_taken_as_resolved": "26%"}, "refractive index": {"bar": "missed, with an error in a change of 4.1% among films, against a bar of 3.5% and 19% for predicting no change", "least_change_taken_as_resolved": "7%"}, "dielectric constant κ": {"bar": "missed, with an error in a change of 37% (45% among films), against a bar of 15% and 90% for predicting no change", "least_change_taken_as_resolved": "57%"}, "mean bond length": {"bar": "missed, with an error in a change of 2.7% among films, against a bar of 2% and 22% for predicting no change", "least_change_taken_as_resolved": "4%"}, "mean coordination number": {"bar": "missed, with an error in a change of 13% (15% among films), against a bar of 10% and 69% for predicting no change", "least_change_taken_as_resolved": "17%"}}}, "atoms_in_the_cell": {"Ga": 18, "In": 10, "O": 60, "Sn": 5, "Zn": 8}, "density_g_per_cm3": 5.911, "youngs_modulus_gpa": 113.17, "mean_coordination": 4.927, "mean_bond_length_angstrom": 2.011, "formation_energy_ev_per_atom": -1.843, "bulk_modulus_gpa": 102.877, "shear_modulus_gpa": 42.976, "failures": [], "structure_from_the_learned_potential": {"cubic_cell_side_angstrom": 10.84, "positions_angstrom": {"Ga": [[8.85, 3.815, 1.8], [5.884, 6.655, 7.919], [1.403, 1.497, 3.832], [5.66, 2.395, 5.156], [2.814, 8.672, 7.434], [0.64, 1.471, 6.64], [10.131, 7.591, 0.559], [1.968, 2.846, 8.933], [4.316, 7.598, 2.321], [7.642, 0.721, 2.579], [10.551, 8.32, 6.767], [4.666, 10.8, 3.302], [7.2, 4.417, 9.696], [3.959, 6.424, 5.423], [6.691, 2.036, 7.738], [8.536, 10.751, 7.283], [1.26, 4.4, 5.323], [8.506, 7.977, 8.91]], "In": [[3.906, 3.317, 2.649], [9.194, 5.478, 7.103], [4.082, 5.041, 10.659], [0.431, 10.287, 9.404], [1.106, 5.783, 8.727], [6.686, 5.507, 4.039], [1.804, 8.432, 4.011], [3.176, 0.333, 0.52], [9.656, 2.613, 9.536], [5.848, 1.984, 0.204]], "O": [[2.108, 9.697, 10.485], [0.487, 3.873, 9.456], [2.459, 7.32, 8.648], [9.24, 9.756, 8.819], [10.406, 1.232, 0.243], [4.402, 1.125, 4.682], [9.609, 0.872, 6.01], [5.276, 5.643, 6.543], [6.895, 8.999, 9.644], [8.237, 1.32, 8.663], [1.669, 0.965, 2.001], [4.072, 7.04, 0.498], [10.458, 7.095, 2.285], [0.868, 6.623, 0.053], [8.878, 10.209, 2.828], [3.644, 9.345, 2.872], [7.375, 2.359, 5.881], [2.242, 3.117, 3.883], [9.03, 9.262, 6.234], [0.059, 3.004, 5.693], [3.069, 4.51, 8.923], [3.008, 8.001, 5.684], [5.238, 3.808, 1.023], [8.566, 7.13, 10.583], [2.929, 4.971, 5.732], [8.673, 4.767, 5.156], [0.406, 5.185, 3.856], [10.834, 7.64, 5.066], [8.149, 3.477, 0.146], [4.512, 1.274, 1.912], [2.446, 6.96, 2.716], [4.949, 0.264, 10.146], [2.289, 2.488, 7.176], [8.261, 5.326, 2.614], [3.607, 10.361, 7.681], [6.033, 5.871, 9.694], [6.458, 10.549, 3.553], [0.414, 5.326, 6.8], [5.478, 3.78, 4.0], [10.405, 1.567, 3.434], [1.678, 0.557, 5.397], [7.864, 7.307, 4.34], [8.043, 2.505, 3.056], [10.148, 7.191, 8.213], [10.289, 9.426, 0.413], [6.591, 0.088, 7.314], [0.317, 1.314, 8.46], [4.858, 8.147, 7.907], [5.008, 2.462, 6.894], [4.897, 6.598, 3.85], [0.512, 9.87, 3.466], [2.519, 2.084, 10.474], [10.659, 4.028, 1.466], [8.472, 4.108, 8.406], [2.57, 4.396, 1.301], [7.405, 0.757, 0.786], [6.047, 3.019, 9.228], [6.121, 8.024, 1.89], [1.016, 9.398, 7.479], [7.663, 6.917, 7.636]], "Sn": [[9.137, 2.573, 4.847], [9.59, 6.359, 3.958], [10.623, 0.013, 1.864], [1.106, 5.61, 1.95], [5.379, 9.943, 8.578]], "Zn": [[9.821, 10.097, 4.66], [3.922, 4.065, 7.159], [2.524, 7.84, 10.522], [1.082, 2.679, 0.846], [3.427, 0.983, 6.418], [7.263, 8.758, 3.24], [8.145, 10.585, 10.233], [6.554, 7.506, 0.154]]}}, "structure_relaxed_by_dft": {"cubic_cell_side_angstrom": 10.797, "positions_angstrom": {"Ga": [[8.791, 3.823, 1.81], [5.88, 6.627, 7.835], [1.413, 1.489, 3.815], [5.644, 2.352, 5.13], [2.806, 8.645, 7.399], [0.621, 1.427, 6.601], [10.069, 7.547, 0.556], [1.948, 2.801, 8.879], [4.306, 7.583, 2.284], [7.593, 0.718, 2.584], [10.509, 8.284, 6.756], [4.645, 10.752, 3.293], [7.164, 4.417, 9.659], [3.962, 6.429, 5.357], [6.68, 2.055, 7.716], [8.478, 10.69, 7.247], [1.277, 4.36, 5.298], [8.478, 7.931, 8.882]], "In": [[3.902, 3.33, 2.648], [9.188, 5.435, 7.083], [4.06, 5.006, 10.596], [0.428, 10.251, 9.376], [1.116, 5.75, 8.708], [6.66, 5.472, 4.162], [1.795, 8.414, 3.985], [3.179, 0.313, 0.545], [9.607, 2.604, 9.514], [5.824, 1.983, 0.214]], "O": [[2.07, 9.652, 10.49], [0.486, 3.85, 9.452], [2.457, 7.298, 8.617], [9.217, 9.707, 8.77], [10.377, 1.231, 0.231], [4.34, 1.121, 4.664], [9.569, 0.84, 5.979], [5.361, 5.63, 6.39], [6.873, 8.954, 9.584], [8.198, 1.298, 8.651], [1.67, 0.969, 1.987], [4.079, 7.006, 0.477], [10.409, 7.08, 2.289], [0.86, 6.587, 0.057], [8.83, 10.154, 2.815], [3.594, 9.332, 2.807], [7.362, 2.339, 5.862], [2.238, 3.125, 3.895], [8.964, 9.187, 6.205], [0.046, 2.983, 5.684], [3.054, 4.49, 8.86], [3.023, 8.013, 5.635], [5.234, 3.824, 1.025], [8.502, 7.046, 10.545], [2.932, 4.993, 5.718], [8.634, 4.734, 5.151], [0.391, 5.157, 3.848], [0.011, 7.602, 5.056], [8.108, 3.472, 0.148], [4.515, 1.292, 1.919], [2.441, 6.923, 2.709], [4.945, 0.235, 10.131], [2.274, 2.498, 7.102], [8.194, 5.329, 2.636], [3.582, 10.343, 7.679], [5.987, 5.86, 9.619], [6.432, 10.522, 3.612], [0.439, 5.287, 6.782], [5.461, 3.756, 3.994], [10.362, 1.578, 3.404], [1.67, 0.509, 5.365], [7.826, 7.294, 4.376], [7.994, 2.504, 3.052], [10.142, 7.151, 8.219], [10.196, 9.391, 0.404], [6.55, 0.089, 7.262], [0.34, 1.322, 8.434], [4.845, 8.116, 7.825], [4.994, 2.458, 6.867], [4.901, 6.574, 3.781], [0.495, 9.829, 3.438], [2.552, 2.063, 10.42], [10.604, 4.015, 1.468], [8.41, 4.049, 8.343], [2.552, 4.365, 1.292], [7.389, 0.767, 0.787], [5.993, 3.019, 9.201], [6.083, 8.122, 1.849], [1.012, 9.389, 7.447], [7.668, 6.873, 7.584]], "Sn": [[9.102, 2.56, 4.821], [9.541, 6.344, 3.952], [10.569, 0.024, 1.853], [1.095, 5.582, 1.954], [5.359, 9.904, 8.537]], "Zn": [[9.758, 10.011, 4.635], [3.897, 4.036, 7.104], [2.507, 7.807, 10.494], [1.101, 2.694, 0.829], [3.407, 0.985, 6.402], [7.231, 8.719, 3.252], [8.116, 10.516, 10.21], [6.495, 7.471, 0.146]]}}, "run_times": ["melt and quench on the learned potential PET-MAD-S 1.6 (with VASP's single points, to correct its pressure), 6 runs (99 to 102 atoms): 1,624 to 3,583 s each on 16 vCPUs (AMD EPYC, Intel Xeon).", "r²SCAN+rVV10 relaxation in VASP, 6 runs (99 to 102 atoms): 3,644 to 14,651 s each on 16 vCPUs (AMD EPYC, Intel Xeon).", "r²SCAN response to a field in VASP, 4 runs (99 to 102 atoms): 1,524 to 1,929 s each on 16 vCPUs (AMD EPYC, Intel Xeon).", "r²SCAN+rVV10 force constants in VASP, 4 runs (99 to 102 atoms): 1,381 to 2,429 s each on 16 vCPUs (AMD EPYC, Intel Xeon).", "r²SCAN+rVV10 elastic constants in VASP, 6 runs (99 to 102 atoms): 2,518 to 4,448 s each on 16 vCPUs (AMD EPYC, Intel Xeon).", "HSE06 levels in VASP, 4 runs (99 to 102 atoms): 321 to 482 s each on 16 vCPUs (AMD EPYC).", "r²SCAN optical spectrum in VASP, 4 runs (99 to 102 atoms): 1,489 to 2,334 s each on 16 vCPUs (AMD EPYC, Intel Xeon)."]}